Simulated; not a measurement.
{"formula": "Rb2InSb2", "space_group": "C2/m", "property": "orbital make-up of the electronic states", "method": {"name": "r²SCAN+rVV10, with Löwdin's projections of the states", "program": "our DFT code", "known_error": "In our tests on 61 crystals, our DFT code and VASP agreed within 0.05 eV on a centre and 1 point on a share nine times in ten, but another choice of orbitals often changes a share by 10 to 60% of itself, and typically moves a centre by 0.1 eV, or by 0.3 for an early metal's d and 0.7 for a metal's p."}, "notes": ["Our DFT code projects the states on free atoms' orbitals, made orthogonal by Löwdin's method, and our own script averages over energy, so counts and shares are approximate.", "A shell's centre is the mean energy of the middle 80% of its filled states, over all its element's atoms, and its marks are the means around their 10% and 90% points. Its count includes its share of the bonds, so a formally empty shell has one too.", "Energies are from the Fermi level, and states are counted down to −17 eV. A shell may have gaps between its marks, so its centre is a mean and needn't be a level. Weight in a distant band can pull a mark far out, and the centre too.", "Densities of states are of both spins, and are converged to about 5%, except beside narrow peaks and in dips. Those at the Fermi level are averaged over about 0.1 eV, so beside a steep edge they take in its tail.", "The empty d shell of Rb isn't projected on, though those of Ca, Sr and Ba are. So the other atoms' figures take in part of that weight, and can read up to about a fifth higher than they would beside one of those three.", "The rest of the states lies in shells that aren't named, such as most elements' outer s, or in no orbital, as between the atoms. Most metals' empty p shells aren't projected on, so their neighbours' counts and shares take in part of that weight.", "These states are calculated without spin–orbit coupling, which would split In 5p, Rb 4p and Sb 5p."], "values": {"filled_shells": {"Rb 4p": {"electrons_per_atom": 6.0, "centre_eV": -12.39, "lower_mark_eV": -12.6, "upper_mark_eV": -12.2}, "In 5s": {"electrons_per_atom": 1.2, "centre_eV": -5.93, "lower_mark_eV": -9.8, "upper_mark_eV": -3.8}, "In 5p": {"electrons_per_atom": 1.9, "centre_eV": null, "lower_mark_eV": null, "upper_mark_eV": -1.4}, "Sb 5s": {"electrons_per_atom": 1.7, "centre_eV": -9.04, "lower_mark_eV": -10.3, "upper_mark_eV": -5.8}, "Sb 5p": {"electrons_per_atom": 3.9, "centre_eV": -2.12, "lower_mark_eV": -5.0, "upper_mark_eV": -0.7}}, "states_at_the_fermi_level_per_eV_per_atom": 0.28, "mean_states_per_eV_per_atom_in_ranges_from_the_fermi_level": {"−1.5 to 0 eV": 0.38, "−0.3 to 0 eV": 0.24, "0 to 0.3 eV": 0.16, "0 to 1.5 eV": 0.37}, "shares_at_the_fermi_level_percent": {"Sb 5p": 71, "In 5p": 11, "In 5s": 8, "Sb 5s": 2, "the rest": 8}, "states_at_the_fermi_level_per_eV_per_atom_of_its_element": {"In 5s": 0.11, "In 5p": 0.15, "Sb 5s": 0.017, "Sb 5p": 0.5}}, "structure": {"cell": {"a": 14.138, "b": 5.036, "c": 11.996, "beta": 119.12}, "sites": [["Rb", "4i", 0.0096, 0, 0.1632], ["Rb", "4i", 0.18, 0, 0.5921], ["In", "4i", 0.3024, 0, 0.1472], ["Sb", "4i", 0.3282, 0, 0.9208], ["Sb", "4i", 0.49, 0, 0.6153]], "relaxed_in": "r²SCAN+rVV10", "starting_structure": "a calculated one from the Alexandria database"}, "ground_state": {"method": "r²SCAN+rVV10", "program": "our DFT code", "energy_above_hull_meV_per_atom": 45, "magnetic_order": "none"}, "notes_on_the_results": {"notes": ["Part of In 5p lies far down, among the s bands, which pull its lower mark down to −9.8 eV, and can pull its centre too, which comes out at −3.82 eV, so neither is given as a value.", "Within 1.5 eV of the Fermi level the density of states, per eV and atom and averaged over about 0.1 eV, is highest (0.68) at +1.30 eV. Within 1.5 eV of the Fermi level it is lowest (0.14) at +0.20 eV."]}, "run_times": {"this_property": ["Our DFT code, r²SCAN+rVV10 single point with density of states (10 atoms, 8×8×8 k-mesh, 14×14×14 k-mesh for the density of states): 80 s on 16 vCPUs (AMD EPYC)."]}}